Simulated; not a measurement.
{"formula": "V10Ga6C", "space_group": "P-31m", "property": "magnetic ground state among collinear orders", "method": {"name": "r²SCAN", "program": "dft", "known_error": "On metals of V to Ni other than oxides and halides in our tests, it told rightly whether a magnet has a net moment or is an antiferromagnet in 82 of 96, made strong magnets' net moments 14% too large on average, and gave moments to 13 of 22 that have no magnetic order. Its competing phases and elements may have used one too. Put on one zero, their energies agreed within 0.13 meV per atom in nine of ten, but about one magnetic run in fifty ended in another state."}, "notes": ["The moments are spins alone, and a site's is that within a sphere whose radius is about 0.4 of its atom's shortest bond.", "A label such as V1 counts that element's sites, in the structure's order.", "Moments that are too large can reverse the polarisation's sign, as they do in iron.", "In our tests r²SCAN made most magnetic metals' net moments too large, a few by over half. A weak moment can be several times too large, and even a large one may not be real."], "caution": "Some of these results are doubtful; see the notes after them.", "structure": {"cell": {"a": 7.316, "c": 4.872}, "sites": [["V", "2c", "1/3", "2/3", 0], ["V", "2d", "1/3", "2/3", 0.5], ["V", "6k", 0.2285, 0, 0.2505], ["Ga", "6k", 0.4024, 0, 0.7475], ["C", "1a", 0, 0, 0]], "relaxed_in": "r²SCAN", "starting_structure": "a calculated one from the Alexandria database"}, "values": {"magnetic_order": "ferrimagnetic", "kind_of_order_is_decided_in_this_method": true, "net_moment_μB_per_formula_unit": 0.45, "magnetisation_T": 0.023, "site_moments_μB": {"V1": -0.84, "V2": 0.94}, "spin_polarisation_at_fermi_level_percent": -10, "list_of_orders": [{"order": "the ground state's order (spins opposed in all of the V1–V2 pairs at 2.43 Å and none of the V1–V1 pairs at 4.21 Å)", "energy_meV_per_magnetic_atom": -24}, {"order": "spins opposed in all of the V1–V2 pairs at 2.43 Å and all of the V1–V1 pairs at 4.21 Å (0.4 μB on V)", "energy_meV_per_magnetic_atom": -3.5}, {"order": "no moments", "energy_meV_per_magnetic_atom": 0}]}, "ground_state": {"method": "r²SCAN", "program": "dft", "energy_above_hull_meV_per_atom": 7}, "notes_on_the_results": {"notes": ["By their coarse meshes of k-points, the list's energies can be several meV off.", "The polarisation is averaged over about 0.1 eV, and is negative since it favours the minority spin.", "Spins are opposed in all of the V1–V2 pairs at 2.44 Å.", "This is the lowest state found from ten collinear starts. The list's distances and energies, per magnetic atom, are from rougher runs with fewer k-points, on the structure relaxed from parallel spins. With the two compared states relaxed and with the full k-points, this state lies 22 meV per magnetic atom below the state without moments. The atoms that count as magnetic here are 2/5 of the V."]}}